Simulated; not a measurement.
{"formula": "K2TlNpSe4", "space_group": "P2/m", "property": "altermagnetism and spin splitting", "method": {"name": "r²SCAN+rVV10", "program": "dft", "known_error": "Its classing of a given order agreed with a second analysis for all 137 antiferromagnets in our tests, so it is as sure as the calculated order and structure."}, "notes": ["These values belong to the calculated collinear order, which may well not be the real one, and another order would have others.", "The values leave out spin–orbit coupling.", "The remaining notes are on the crystal's structure and ground state.", "A partly filled 5f shell has several states in r²SCAN, and a calculation can end in one that is up to 0.1 eV per atom above the lowest, with another gap and another ranking of the magnetic orders.", "The moments on neptunium are the spins alone, without the orbital moment, which opposes the spin and is usually as large or larger. The real moments on neptunium, and their order, may be quite different, or they may vanish.", "r²SCAN puts the filled 5f levels of neptunium too high and the empty ones too low, which can close a gap.", "r²SCAN+rVV10 can give a metal moments that are too large, or that the real one lacks, and can choose the wrong order."], "structure": {"cell": {"a": 7.897, "b": 4.192, "c": 7.557, "beta": 108.16}, "sites": [["K", "1a", 0, 0, 0], ["K", "1f", 0, 0.5, 0.5], ["Tl", "1e", 0.5, 0.5, 0], ["Np", "1g", 0.5, 0, 0.5], ["Se", "2m", 0.295, 0, 0.758], ["Se", "2n", 0.288, 0.5, 0.2736]], "relaxed_in": "r²SCAN+rVV10", "starting_structure": "a calculated one from the Alexandria database"}, "values": {"is_altermagnet": false, "largest_spin_moment_within_a_sphere_μB": 3.43}, "ground_state": {"method": "r²SCAN+rVV10", "program": "dft", "energy_above_hull_meV_per_atom": 58, "magnetic_order": "antiferromagnetic"}, "notes_on_the_results": {"notes": ["In the calculated order, spins are parallel out to 4.19 Å, and opposed in all of the Np–Np pairs at 7.56 Å and in none at 7.90 Å. The real crystal's pattern can be another.", "It isn't an altermagnet, since a translation takes one spin's atoms to the other's, which makes the two spins' bands the same at every k-point. None of the orders that were searched is one.", "The remaining notes are on the crystal's structure and ground state.", "Spin–orbit coupling takes the ground state's density of states at the Fermi level from 0.23 to 0.30 per eV per atom."]}}